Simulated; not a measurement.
{"formula": "V6O13", "space_group": "C2/m", "property": "the elastic constants, and the bulk, shear and Young's moduli", "method": {"name": "small strains, starting from the crystal as relaxed in PBE+U (U = 2.4 eV on V)", "program": "our DFT code", "run_in": "PBE+U", "as_run": ["Our DFT code strained the relaxed crystal, in PBE+U."], "in_general": "The cell is strained slightly along each independent direction, its atoms are relaxed, and the elastic constants are read from the stresses, in the ground state's own method and magnetic order. The moduli are Hill's means for a dense polycrystal at 0 K. They say how a perfect crystal gives at first, and nothing of when it yields or breaks. Our DFT code, VASP or ABINIT gives the forces and stresses, and our own scripts fit the constants to them. Outside our DFT code they also relax the atoms, and they correct VASP's stress for its cutoff."}, "notes": ["Our DFT code strained the relaxed crystal, in PBE+U."], "values": {"bulk_modulus_in_GPa": 152, "shear_modulus_in_GPa": 64, "Young's_modulus_in_GPa": 169}, "structure": {"cell": {"a": 12.052, "b": 3.695, "c": 10.273, "beta": 100.87}, "sites": [["V", "4i", 0.0864, 0, 0.6404], ["V", "4i", 0.1473, 0, 0.0032], ["V", "4i", 0.2134, 0, 0.3637], ["O", "2a", 0, 0, 0], ["O", "4i", 0.0594, 0, 0.4051], ["O", "4i", 0.1131, 0, 0.8042], ["O", "4i", 0.1769, 0, 0.199], ["O", "4i", 0.2466, 0, 0.5905], ["O", "4i", 0.3193, 0, 0.9988], ["O", "4i", 0.3805, 0, 0.3835]], "relaxed_in": "PBE+U (U = 2.4 eV on V)", "starting_structure": "a measured one from the Crystallography Open Database"}, "notes_on_the_results": {"notes": ["Elastic constants in GPa (atoms relaxed under strains of about 2%, x along a and y in the plane of a and b): C₁₁ = 269, C₁₂ = 125, C₁₃ = 83.2, C₂₂ = 313, C₂₃ = 90.8, C₃₃ = 216, C₄₄ = 55.9, C₅₅ = 59.9, C₆₆ = 48.5, C₁₅ = 1.6, C₂₅ = −1.5, C₃₅ = 8.8, C₄₆ = 0.0.", "A polycrystal, by Hill's mean: bulk modulus 152 GPa, shear modulus 64.4 GPa, Young's modulus 169 GPa, Poisson's ratio 0.31."]}, "run_times": {"this_calculation": ["Our DFT code, PBE+U relaxation in a fixed cell for the elastic constants, 9 runs (19 atoms, 980 k-points, spin-polarised): from 3.6 min (3 steps) to 32 min (8 steps) on 16 vCPUs, summing to 2.1 h."]}}